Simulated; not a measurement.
{"material": "amorphous Hf₄₃Y₃₆Al₂₁ oxynitride with 43% N", "family": "amorphous high-κ oxides", "design": {"base": "Hf", "second": "Y", "second_percent": 36, "third": "Al", "third_percent": 21, "fourth": null, "fourth_percent": 0, "nitrogen": 43}, "nominal_atomic_percent": {"Al": 8.71, "Hf": 17.83, "N": 25.17, "O": 33.36, "Y": 14.93}, "method": "The learned potential PET-MAD-S 1.6 cooled 6 melts of about 100 atoms (starting temperature 4300 to 4500 K) at 94 to 99 K/ps, with its pressure corrected to DFT's, to 45% of their starting temperature, and then to 300 K in a few ps. r²SCAN+rVV10 then relaxed each glass's atoms and volume at 0 K. Springs kept the hot anions from pairing. So fast a quench leaves more disorder than a real glass has, and the composition may really crystallise or unmix. VASP then calculated the cells in r²SCAN+rVV10 at one k-point, without spin. A cell counts as relaxed if no force is over 0.15 eV/Å. A learned potential proposes how the ions follow a strain or a field, and directions in which it slides are pinned. That can leave one cell's modulus a fifth too high. The moduli are Voigt's averages, an upper bound. Neighbours are counted within 1.32 times the cation's usual distance to its three nearest anions, and their means are over the cations. The mean bond length averages each kind of bond's median. The formation energy is from the elements' crystals and molecules, whose runs had their own cutoff and k-meshes, with no correction. The electrons' responses are plain r²SCAN's. The spectrum is of independent electrons on a finer mesh, with the empty bands raised by HSE06's shift. Tauc's line is fitted where α is 30,000 to 200,000 per cm, and no gap is given where it ends well below the cells' lowest transitions. The index is at 633 nm, from ε∞ in a finite field, with that spectrum's dispersion.", "check_against_measurements": {"summary": "Against measurements on dense films and bulk glasses of oxides and oxynitrides, this method's mean error, and its root-mean-square error in a change, were: density 1% low and 5% (45 cases); Young's modulus 18% low and 21% (29 cases); index 1% high and 3% (34 cases); dielectric constant κ 3% low and 37% (76 cases); Tauc gap 13% low and 23% (31 cases, and 1 with no value). Over amorphous materials of all sorts, they were 1% high and 2% for 50 bond lengths, and 1% high and 13% for 53 coordination numbers. No formation energy or thermal conductivity was compared.", "properties": {"density": {"bar": "met", "least_change_taken_as_resolved": "12%"}, "Young's modulus": {"bar": "missed, with an error in a change of 21% (23% among films), against a bar of 11% and 64% for predicting no change", "least_change_taken_as_resolved": "26%"}, "refractive index": {"bar": "missed, with an error in a change of 4.1% among films, against a bar of 3.5% and 19% for predicting no change", "least_change_taken_as_resolved": "7%"}, "dielectric constant κ": {"bar": "missed, with an error in a change of 37% (45% among films), against a bar of 15% and 90% for predicting no change", "least_change_taken_as_resolved": "57%"}, "Tauc gap": {"bar": "missed, with an error in a change of 23%, against a bar of 9% and 39% for predicting no change", "least_change_taken_as_resolved": "26%"}, "mean bond length": {"bar": "missed, with an error in a change of 2.7% among films, against a bar of 2% and 22% for predicting no change", "least_change_taken_as_resolved": "4%"}, "mean coordination number": {"bar": "missed, with an error in a change of 13% (15% among films), against a bar of 10% and 69% for predicting no change", "least_change_taken_as_resolved": "17%"}}}, "density_g_per_cm3": {"mean": 7.082, "standard_error": 0.048, "cells": 6}, "youngs_modulus_gpa": {"mean": 141.523, "standard_error": 4.426, "cells": 6}, "refractive_index": {"mean": 2.272, "standard_error": 0.009, "cells": 4}, "static_dielectric_constant": {"mean": 20.759, "standard_error": 0.991, "cells": 4}, "tauc_gap_ev": {"mean": 3.533, "standard_error": 0.048, "cells": 4}, "mean_coordination": {"mean": 5.544, "standard_error": 0.03, "cells": 6}, "mean_bond_length_angstrom": {"mean": 2.169, "standard_error": 0.003, "cells": 6}, "formation_energy_ev_per_atom": {"mean": -2.773, "standard_error": 0.009, "cells": 6}, "reuss_lower_bound_on_youngs_modulus_gpa": 128.156, "neighbours": {"Al": {"N": {"number": 2.135, "median_distance_angstrom": 1.87}, "O": {"number": 2.019, "median_distance_angstrom": 1.8}}, "Hf": {"N": {"number": 3.084, "median_distance_angstrom": 2.131}, "O": {"number": 2.505, "median_distance_angstrom": 2.118}}, "N": {"Al": {"number": 0.735, "median_distance_angstrom": 1.87}, "Hf": {"number": 2.185, "median_distance_angstrom": 2.131}, "Y": {"number": 1.245, "median_distance_angstrom": 2.403}}, "O": {"Al": {"number": 0.528, "median_distance_angstrom": 1.8}, "Hf": {"number": 1.347, "median_distance_angstrom": 2.118}, "Y": {"number": 1.874, "median_distance_angstrom": 2.313}}, "Y": {"N": {"number": 2.112, "median_distance_angstrom": 2.403}, "O": {"number": 4.191, "median_distance_angstrom": 2.313}}}, "spectrum": {"note": "Near and below the gap it includes the defect states that so fast a quench leaves.", "photon_energy_ev": [2.5, 3.0, 3.5, 4.0, 4.5, 5.0, 5.5, 6.0, 6.5], "epsilon_2": [0.0, 0.0, 0.002, 0.392, 1.415, 2.523, 3.524, 4.298, 4.936]}, "notes_on_the_results": {"remarks": ["HSE06's highest filled and lowest empty levels at Γ, which may be a defect's, lie 3.60, 3.56, 3.76, 3.72 eV apart in the cells. It puts the six levels on each side of the gap 0.81 eV further apart, on average, than r²SCAN does.", "Tauc's line is fitted to the cells' mean r²SCAN spectrum of independent electrons, raised by that much, where α is 30,000 to 200,000 cm⁻¹. α first reaches 10,000 cm⁻¹ at 3.85 eV and 100,000 cm⁻¹ at 4.45 eV.", "The cells' own indices are 2.278, 2.287, 2.247, 2.278, and those cells' mean density is 7.066 g/cm³."]}, "run_times": ["melt and quench on the learned potential PET-MAD-S 1.6 (with VASP's single points, to correct its pressure), 6 runs (99 to 101 atoms): 7,226 to 7,658 s each on 4 vCPUs (AMD EPYC).", "r²SCAN+rVV10 relaxation in VASP, 6 runs (99 to 101 atoms): 323 to 824 s each on 16 vCPUs (AMD EPYC, Intel Xeon).", "r²SCAN response to a field in VASP, 4 runs (99 to 101 atoms): 1,576 to 1,921 s each on 16 vCPUs (AMD EPYC).", "r²SCAN+rVV10 force constants in VASP, 4 runs (99 to 101 atoms): 740 to 1,082 s each on 16 vCPUs (AMD EPYC).", "r²SCAN+rVV10 elastic constants in VASP, 6 runs (99 to 101 atoms): 730 to 1,350 s each on 16 vCPUs (AMD EPYC, Intel Xeon).", "HSE06 levels in VASP, 4 runs (99 to 101 atoms): 163 to 319 s each on 16 vCPUs (AMD EPYC, Intel Xeon).", "r²SCAN optical spectrum in VASP, 4 runs (99 to 101 atoms): 925 to 1,255 s each on 16 vCPUs (AMD EPYC, Intel Xeon)."]}